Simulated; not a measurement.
{"formula": "Au8ZnAl2", "space_group": "C2/m", "property": "Bader charges", "method": {"name": "r²SCAN, with Bader's analysis of the density", "program": "our DFT code", "known_error": "In our tests on over 100 crystals, our DFT code's and VASP's mean charges of an element differed by 0.01 e in the median, and by about 0.3 e at most, in perchlorates, where our DFT code's match a calculation with all the electrons."}, "notes": ["Sites are numbered by element in the order of the structure's list, and are given only where an element's atoms differ by 0.05 e or more.", "A Bader charge is not an oxidation state: in a salt it's usually smaller, and in an alloy it also counts how the atoms share the space.", "Our own script averages the atoms' charges, and gives any maximum of the density on a bond between two like atoms of a non-metal or metalloid to those atoms.", "Electrons between the atoms, as in an electride, count as an atom's unless the density has a maximum there.", "The values leave out spin–orbit coupling."], "caution": "The crystal's structure or ground state is in some doubt; see the notes after the results.", "values": {"mean_charges_e": {"Au": -0.57, "Zn": 0.64, "Al": 1.98}, "charges_of_unlike_sites_e": {"Au1": -0.52, "Au2": -0.67, "Au3": -0.65, "Au4": -0.45}, "mean_basin_volumes_Å3": {"Au": 20.7, "Zn": 13.2, "Al": 6.0}}, "structure": {"cell": {"a": 17.395, "b": 3.352, "c": 6.935, "beta": 109.09}, "sites": [["Au", "4i", 0.0842, 0, 0.4343], ["Au", "4i", 0.1747, 0, 0.9905], ["Au", "4i", 0.3019, 0, 0.6684], ["Au", "4i", 0.4549, 0, 0.237], ["Zn", "2a", 0, 0, 0], ["Al", "4i", 0.3141, 0, 0.3018]], "relaxed_in": "r²SCAN", "starting_structure": "a calculated one from the Alexandria database"}, "ground_state": {"method": "r²SCAN", "program": "our DFT code", "energy_above_hull_meV_per_atom": 42, "magnetic_order": "none"}, "notes_on_the_results": {"notes": ["The remaining notes are on the crystal's structure and ground state.", "Started from a learned potential's guess instead, DFT relaxes the crystal into another form, with space group C2/m and 16.81 Å³ per atom, which is 24 meV per atom lower.", "Another structure of this formula, one from Alexandria in space group P-1, lies 33 meV per atom below the crystal."]}, "run_times": {"this_property": ["Our DFT code, r²SCAN single point with Bader charges (11 atoms, 480 k-points): 42 s on 16 vCPUs (Intel Xeon)."]}}